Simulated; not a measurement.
{"formula": "MoCrNi14", "space_group": "P4/mmm", "property": "relaxed structure and formation energy", "method": {"name": "r²SCAN", "program": "dft", "known_error": "On magnetic metals in our tests, it missed measured formation enthalpies by 0.08 eV per atom and volumes by 2% on average. Its competing phases and elements may have used any of our builds. Put on one zero, their energies agreed within 0.13 meV per atom in nine of ten, but about one magnetic run in fifty ended in another state."}, "notes": ["A learned potential took the relaxation's first steps, and DFT finished it. No distortion of lower symmetry was looked for, except any that an order of spins or orbitals brings, so the crystal may be unstable against one.", "The hull is built from a list of measured and predicted phases of these elements, in the same method. Most of those were relaxed by a learned potential and then loosely by DFT, which in a few left the potential's cell as it was.", "In our tests the cohesive energies of 22 transition metals missed by 0.4 eV per atom on average, and a compound carries its elements' errors in proportion.", "The states at the Fermi level are averaged over about 0.1 eV.", "A label such as Ni1 counts that element's sites, in the structure's order.", "The formation energy is relative to bcc Mo, antiferromagnetic bcc Cr and ferromagnetic fcc Ni.", "Our list of phases has no other structure of this formula, so none was compared.", "r²SCAN puts the magnetic metals Cr, Fe and Co too low in energy beside many of their compounds, so one that has been made can seem unstable, most of all where that element is among its competing phases. In our tests, the formation energies of CoSb, Co₂P, Zr₂Co, HfCo₂, FeGe, FeSi and Cr₃Si lay about 0.1 to 0.2 eV per atom above measured ones, but those of Pt's alloys with Cr or Fe (CrPt₃, FePt, FePt₃ and Fe₃Pt) lay about as far below.", "r²SCAN can give a metal moments that are too large, or that the real one lacks, and can choose the wrong order."], "caution": "Some of these results are doubtful; see the notes after them.", "structure": {"cell": {"a": 4.984, "c": 7.027}, "sites": [["Mo", "1a", 0, 0, 0], ["Cr", "1c", 0.5, 0.5, 0], ["Ni", "1b", 0, 0, 0.5], ["Ni", "1d", 0.5, 0.5, 0.5], ["Ni", "2e", 0, 0.5, 0.5], ["Ni", "2f", 0, 0.5, 0], ["Ni", "8r", 0.2503, 0.2503, 0.2548]], "relaxed_in": "r²SCAN", "before_relaxation": {"source": "a calculated one from the Alexandria database", "space_group": "P4/mmm", "cell": {"a": 5.041, "c": 7.058}, "sites": [["Mo", "1a", 0, 0, 0], ["Cr", "1c", 0.5, 0.5, 0], ["Ni", "1b", 0, 0, 0.5], ["Ni", "1d", 0.5, 0.5, 0.5], ["Ni", "2e", 0, 0.5, 0.5], ["Ni", "2f", 0, 0.5, 0], ["Ni", "8r", 0.2518, 0.2518, 0.2514]]}}, "values": {"formation_energy_eV_per_atom": 0.025, "energy_above_hull_meV_per_atom": 38, "cohesive_energy_eV_per_atom": 4.62, "band_gap_eV": 0.0, "states_at_fermi_level_per_eV_per_atom": 1.17, "unenhanced_sommerfeld_coefficient_mJ_per_K2_per_mol_of_atoms": 2.76, "density_g_per_cm3": 9.22, "volume_Å3_per_atom": 10.91, "magnetic_order": "ferrimagnetic", "kind_of_order_is_decided_in_this_method": false, "net_moment_μB_per_formula_unit": 2.88, "dimensions_of_bonding": 3, "is_polar": false, "nearest_neighbours_Å": {"Ni–Ni": 2.46, "Cr–Ni": 2.49, "Mo–Ni": 2.49}, "neighbours": {"Mo": "12 Ni (4 at 2.49 and 8 at 2.51 Å) [cuboctahedron]", "Cr": "12 Ni (4 at 2.49 and 8 at 2.51 Å) [cuboctahedron]", "Ni1, Ni2 and Ni3": "12 Ni at 2.46 to 2.49 Å [cuboctahedron]", "Ni4": "2 Mo at 2.49 Å, 2 Cr at 2.49 Å and 8 Ni at 2.51 Å [cuboctahedron]", "Ni5": "10 Ni at 2.46 to 2.51 Å, 1 Cr at 2.51 Å and 1 Mo at 2.51 Å [cuboctahedron]"}, "shortest_distances_of_other_pairs_Å": {"Mo–Cr": 3.52}, "lowest_mixture_of_other_formulas": [{"formula": "Ni", "share_of_atoms": 0.688}, {"formula": "MoNi3", "space_group": "Pmmn", "share_of_atoms": 0.25, "formation_energy_eV_per_atom": -0.054, "structure_is_from": "the Materials Project"}, {"formula": "Cr", "share_of_atoms": 0.062}], "energy_above_that_mixture_meV_per_atom": 38}, "notes_on_the_results": {"notes": ["The magnetic order is undecided, since the lowest states are too close to rank with confidence."]}, "run_times": {"relaxation_and_ground_state": ["The learned potential PET-OMat, first guess at the structure, which DFT may not use (16 atoms): 8 s on 4 vCPUs (AMD EPYC).", "r²SCAN single point, 8 runs (16 atoms): from 22 s (64 k-points, spin-polarised) to 53 s (256 k-points, spin-polarised, light settings) on 4 vCPUs (Intel Xeon), summing to 5.2 min.", "r²SCAN single point, 5 runs (spin-polarised): from 40 s (32 atoms, 5×5×5 k-mesh, light settings) to 99 s (16 atoms, 1,210 k-points) on 16 vCPUs (Intel Xeon), summing to 5.6 min.", "r²SCAN relaxation, 3 runs (spin-polarised): from 19 s (16 atoms, 216 k-points, 4 steps) to 1.9 min (32 atoms, 128 k-points, 5 steps) on 16 vCPUs (Intel Xeon), summing to 2.6 min.", "r²SCAN single point, 2 runs (32 atoms, 96 k-points, spin-polarised, light settings): 24 to 63 s each on 16 vCPUs.", "r²SCAN single point with band energies (16 atoms, 1,210 k-points, bands at 144 k-points, spin-polarised): 69 s on 16 vCPUs (Intel Xeon).", "Together these used 3.2 vCPU-hours."]}}